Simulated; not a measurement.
{"step": "CH3N(C)CH2* + O* → CH3N(C)CH* + OH*", "face": "W(110)", "about": "Part of a network of reactions for the thermal atomic layer deposition of W on itself. The slab was cut from the crystal at rev-vdW-DF2's lattice (a = 3.172 Å), and is 6.7 Å thick, with its lowest 50% of atoms held. In rev-vdW-DF2's tests of this slab with Cl, CO and an adatom, a finer k-mesh than the energies' moved an energy of adsorption by up to 0.04 eV (2.1%), a wider cell (where the site was the same) by 0.010 eV (0.5%), and more held layers by 0.02 eV (0.8%), where the percentages are of those energies' mean size.", "method": "Plane-wave PAW DFT in our DFT code. rev-vdW-DF2 made the structures and vibrations, from starts that learned potentials proposed, and r²SCAN+rVV10, optB88-vdW and RPBE are single points on those structures. optB88-vdW is close kin to rev-vdW-DF2, so their agreement shows little, and RPBE has no dispersion, so it binds large fragments too weakly. A star marks what is adsorbed. Each fragment is alone in its cell on a clean face, where a film that grows is crowded and rough. Energies are electronic, with no zero-point energy unless they say so. The slab is W64, with its lowest 32 atoms held, in a cell of 1.14 nm² by 25 Å, with a dipole correction. Its k-mesh is 3×3 for structures and 3×3 for energies, which are extrapolated from a Gaussian smearing of 0.2 eV. Each energy had a search for lower electronic states. rev-vdW-DF2's also tested for a magnet, and the other methods have spin only where it found one. Wavenumbers are with the slab held still, so by the reduced mass the stretch of a bond to one of its atoms is too low, by up to about half where that atom is much the lighter. Reactants and products are each at their lowest found, and apart, from runs that aren't among those timed here. Atoms count as bonded within 1.22 times the sum of their covalent radii plus 0.1 Å, and hollows of different stacking aren't told apart.", "search": "The learned potential PET-MAD began 18 scans and 40 guesses with the bonds half made, and refined the lowest, which it also tried at 24 other places. Another learned potential climbed from 32 copies of the lowest tops. DFT tried 2 of the lowest paths, and a lower one may exist. Moves between sites and conformers are taken to be faster than the step. One calculator jumped between all these structures, which is the likely cause of any warning on its trajectory's energy.", "known_errors": ["Against 15 barriers of small molecules on Ru, Rh, Ir and NiAl, derived from measurements (three are those of functionals that match molecular beams, one of them RPBE), the mean absolute error was 0.41 eV (46% of the mean size) in rev-vdW-DF2, 0.50 (55%) in r²SCAN+rVV10, 0.35 (39%) in optB88-vdW and 0.16 (18%) in RPBE. On average rev-vdW-DF2 put the 7 from the gas 0.56 eV (77%) too low, the 5 splittings on the surface 0.29 eV (31%) too low and the 3 recombinations 0.28 eV (22%) too high. In rev-vdW-DF2, 29 differences between them of over 0.2 eV (0.87 on average) were 58% off, and 86% had the right sign. So rev-vdW-DF2 missed our pass mark (0.2 eV and 25%, with differences under 50% off and 85% right in sign). RPBE met it. Trends between faces are barely tested. No measured case had a halogen, a precursor or a large ligand, or was on Mo or a silicide.", "A random 162 steps were searched again on PET-MAD alone, about three times as hard and from another seed. In rev-vdW-DF2 its top was over 0.1 eV lower (about 14% of a typical barrier) in 24, and that much higher in 11. Only 10 of the lower ones were converged saddles that lead to the products, and those were at most 0.5 eV lower.", "As a test of the program alone, VASP made r²SCAN+rVV10 single points on the same structures for 1099 steps of smaller fragments without spin. Its barriers differed from our DFT code's by a mean 0.004 eV (0.6% of their mean size), and by at most 0.03."], "outcome": "The top is a saddle that was converged on DFT's forces, with a negative curvature along its mode. DFT relaxations from its two sides gave the structures before and after it. Those could stop at 0.05 eV/Å, so either may be a shelf and no true minimum.", "top_above_the_reactants_eV": {"rev-vdW-DF2": 1.49, "r²SCAN+rVV10": 1.52, "optB88-vdW": 1.62, "RPBE": 1.61, "range": "0.13 eV, 8% of their mean size (0.13 eV without RPBE)"}, "reaction_energy_eV": {"rev-vdW-DF2": 0.83, "r²SCAN+rVV10": 0.78, "optB88-vdW": 0.92, "RPBE": 0.9, "range": "0.14 eV, 16% of their mean size (0.14 eV without RPBE)", "signs": "agree"}, "rates": {"about": "By transition-state theory, at kT/h over the highest in free energy of the top and the two sides, with no tunnelling, diffusion or count of equivalent paths. Where two fragments meet, a constant is per site, and is to be multiplied by both coverages. The adsorbate's atoms vibrate harmonically on a rigid slab, with imaginary modes and those under 50 cm⁻¹ raised to that, which understates the entropy of what is loosely bound.", "°C": [200, 300, 400], "forward": {"rev-vdW-DF2_zero_point_change_to_the_top_eV": -0.14, "rev-vdW-DF2_prefactor_over_the_top_at_300_°C_per_s": "7.8e+12", "log10_rate_constant_per_s": {"rev-vdW-DF2": [-1.5, 1.0, 2.8], "r²SCAN+rVV10": [-1.9, 0.8, 2.6], "optB88-vdW": [-2.9, -0.1, 1.9], "RPBE": [-2.9, -0.1, 1.9], "range": [1.4, 1.1, 0.9], "range_without_RPBE": [1.4, 1.1, 0.9]}}, "backward": {"rev-vdW-DF2_zero_point_change_to_the_top_eV": -0.11, "rev-vdW-DF2_prefactor_over_the_top_at_300_°C_per_s": "4.4e+12", "log10_rate_constant_per_s": {"rev-vdW-DF2": [6.8, 7.9, 8.6], "r²SCAN+rVV10": [6.0, 7.1, 8.0], "optB88-vdW": [6.4, 7.5, 8.3], "RPBE": [6.2, 7.4, 8.2], "range": [0.8, 0.8, 0.6], "range_without_RPBE": [0.8, 0.8, 0.6]}}}, "in_rev-vdW-DF2": {"apart": {"CH3N(C)CH2*": "C to 3 W; N to 1 W; C to 1 W", "O*": "O to 3 W", "CH3N(C)CH*": "C to 3 W; N to 1 W; C to 2 W", "OH*": "O to 3 W"}, "along_the_path": {"before": {"eV_against_the_top_on_the_structures_mesh": -1.11, "parting_C3–H5_Å": 1.11, "forming_H5–O10_Å": 2.23, "bonded": "C to 3 W; N to 1 W; C to 2 W; O to 3 W"}, "top": {"eV_against_the_top_on_the_structures_mesh": 0.0, "parting_C3–H5_Å": 1.55, "forming_H5–O10_Å": 1.21, "bonded": "C to 3 W; N to 1 W; C to 2 W; H to 1 W; O to 3 W"}, "after": {"eV_against_the_top_on_the_structures_mesh": -0.47, "parting_C3–H5_Å": 2.71, "forming_H5–O10_Å": 0.98, "bonded": "C to 3 W; N to 1 W; C to 2 W; O to 2 W"}}, "at_the_top": {"bonds_to_the_slab_Å": {"C1–W(s)": [2.04, 2.1, 2.22], "N2–W(s)": [2.22], "C3–W(s)": [2.21, 2.37], "H5–W(s)": [2.08], "O10–W(s)": [2.09, 2.09, 2.42]}, "own_bonds_Å": {"C1–N2": 1.4, "N2–C3": 1.44, "N2–C6": 1.47, "H5–O10": 1.21}, "bader_charge_e": -2.09, "bader_charges_e": {"C1": -0.49, "N2": -1.11, "C3": -0.25, "C6": 0.32, "O10": -1.12}, "work_function_eV": {"clean": 5.02, "with_it": 4.3}, "d_band_centre_of_the_bonded_atoms_when_clean_eV": 0.0, "largest_move_of_a_slab_atom_Å": 0.15, "wavenumbers_cm-1": "1359i 120 173 196 209 305 330 367 387 427 493 512 587 669 795 861 1015 1077 1102 1132 1175 1284 1390 1394 1424 1433 2938 3016 3019 3049", "structure_Å": "C1 0.00 0.00 1.34; N2 0.11 -1.13 2.16; C3 1.22 -2.00 1.88; H4 1.25 -2.84 2.59; H5 2.36 -0.96 1.91; C6 -0.74 -1.33 3.34; H7 -0.24 -0.91 4.22; H8 -1.69 -0.81 3.17; H9 -0.92 -2.41 3.49; O10 2.83 0.05 1.44; W(s) -0.31 -1.81 0.08; W(s) -1.33 0.86 0.05; W(s) 1.45 0.83 0.08; W(s) 2.48 -1.92 0.07; W(s) 4.25 0.76 0.07"}}, "run_times": ["a search for a fragment's poses with the learned potential PET-MAD (73 atoms): 253 s on 16 vCPUs (AMD EPYC).", "a search for a step's saddles with the learned potential PET-MAD (74 atoms): 803 s on 16 vCPUs (Intel Xeon).", "rev-vdW-DF2 search for a saddle and its ends in our DFT code, with the learned potential PET-MAD choosing the steps (74 atoms): 954 s on 16 vCPUs (AMD EPYC).", "rev-vdW-DF2 relaxation of a slab in our DFT code (64 atoms): 78 s on 16 vCPUs (Intel Xeon).", "rev-vdW-DF2 single point on a slab in our DFT code, with a search for lower electronic states, 3 runs (64 to 74 atoms): 122 to 637 s each on 16 vCPUs (AMD EPYC, Intel Xeon).", "r²SCAN+rVV10 single point on a slab in our DFT code, with a search for lower electronic states, 2 runs (64 to 74 atoms): 151 to 520 s each on 16 vCPUs (AMD EPYC, Intel Xeon).", "optB88-vdW single point on a slab in our DFT code, with a search for lower electronic states, 2 runs (64 to 74 atoms): 45 to 64 s each on 16 vCPUs (AMD EPYC).", "RPBE single point on a slab in our DFT code, with a search for lower electronic states, 2 runs (64 to 74 atoms): 29 to 68 s each on 16 vCPUs (AMD EPYC, Intel Xeon).", "searches for saddles and their ends with a learned potential, and not DFT (74 atoms): 7 s on one shared H100.", "rev-vdW-DF2 force constants of an adsorbate by finite differences in our DFT code, 2 runs (74 atoms): 1,025 to 1,253 s each on 16 vCPUs (AMD EPYC, Intel Xeon)."]}